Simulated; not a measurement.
{"formula": "Ca3PdPt2", "space_group": "Cmmm", "property": "optical response and colour of a metal", "method": {"name": "r²SCAN", "program": "dft", "known_error": "In our tests on 21 metals, its reflectance near 633 nm missed the measured one by 4 percentage points in the median, but by 19 to 28 in copper, TiN and AuAl₂, and in an earlier test by 38 in VN."}, "notes": ["The spectrum is that of independent particles, without local fields or spin–orbit coupling. The free electrons' damping isn't calculated, but taken as 0.1 eV. The transitions between bands are smeared by 0.1 eV, and their lifetimes, which would smooth peaks and dips, are left out.", "A reflectance is a flat surface's at normal incidence, and the colour is that of its mirror reflection in daylight. They and ε are means over polarisations. The film is free-standing and has that mean ε, and the sunlight is AM1.5G. The sphere is far smaller than the wavelength, and a value for a range is a mean over photon energy.", "The lowest plasmon is taken as the first energy at which ε₁ rises through zero with an ε₂ under 2, or under 5 if that zero is sharp. The strongest peak of energy loss can lie far higher. Over 8 eV ε₁ often grazes zero, so the plasmon can be many eV wide, and another zero could have counted. Its energy hasn't been tested against measurement."], "values": {"unscreened_plasma_energy_of_free_electrons_eV": 3.8, "least_unscreened_plasma_energy_over_polarisations_eV": 3.54, "polarisation_of_plasmon_and_onset": "along a", "lowest_plasmon_eV": 10.3, "interband_onset_eV": null, "reflectance_percent": {"450 nm": 57, "550 nm": 68, "633 nm": 73, "650 nm": 73}, "permittivity_at_633_nm": {"ε1": -14, "ε2": 12}, "interband_ε2": {"0.5 eV": 56, "0.75 eV": 45, "1 eV": 52, "1.25 eV": 45, "1.5 eV": 30, "2 eV": 11, "3 eV": 4.9, "5 eV": 3.8}, "plasmonic_quality_−ε1/ε2_at_633_nm": 1.1, "colour_CIELAB": {"L*": 86, "a*": 1, "b*": 10, "C*": 10}, "sunlight_absorbed_by_an_opaque_piece_percent": 32, "daylight_through_a_10_nm_film_percent": 38, "width_of_hyperbolic_range_eV": 0.0, "absorption_of_a_small_sphere_in_water_um2_per_um3": {"400 to 700 nm": 32, "700 to 1350 nm": 3.5}, "mean_interband_ε2_from_800_to_2500_nm": 45}, "structure": {"cell": {"a": 4.912, "b": 14.771, "c": 3.476}, "sites": [["Ca", "2a", 0, 0, 0], ["Ca", "4i", 0, 0.3299, 0], ["Pd", "2c", 0.5, 0, 0.5], ["Pt", "4j", 0, 0.1635, 0.5]], "relaxed_in": "r²SCAN", "starting_structure": "a calculated one from the Alexandria database"}, "ground_state": {"method": "r²SCAN", "program": "dft", "energy_above_hull_meV_per_atom": 34, "magnetic_order": "none"}, "notes_on_the_results": {"notes": ["The free electrons' plasma energy is 3.80 eV (4.0 along a, 3.8 along b and 3.5 along c). The plasmon is given for light polarised along a, where the crystal conducts best. That polarisation's ε₁ first rises through zero at 0.68 eV, but with an ε₂ of 49 that is too damped to count as a plasmon. The lowest zero that is sharp, or has little loss, is the plasmon at 10.30 eV.", "Up to 8 eV, the mean ε₂ of the transitions between bands has a local peak of 6.5 at 6.2 eV. For light polarised along a, the ε₂ of the transitions between bands is already over 1 at 0.3 eV, the lowest energy that is looked at, so no onset is given. A clear window, in which it stays under 1 just above the plasmon, is looked for only where the plasmon lies under 5 eV.", "At 633 nm, depending on the polarisation, it reflects 72% along a, 72% along b and 74% along c, a contrast of 2 points.", "Between 0.5 and 5 eV, a small sphere of it in water absorbs with its most prominent peak at 3.24 eV, where its cross-section for each volume is 75 μm² per μm³ and ε is −2.4 + 4.3i. The sphere's plasmon needs ε₁ near −3.5 and a small ε₂.", "From 0.69 eV to 0.82 eV, ε₁ is negative for one polarisation and positive for another, and that is the widest of several such stretches. But to count as hyperbolic it has to be larger in size than ε₂ in both, and no such range is 0.05 eV wide. Within that stretch it comes nearest at 0.77 eV, where ε is 3.9 + 49i along a, 1.7 + 53i along b and −3.6 + 43i along c."]}, "run_times": {"this_property": ["r²SCAN single point with independent-particle optics (6 atoms, 486 k-points, 111 bands, k·p interpolation between the k-points): 2.1 min on 4 vCPUs (AMD EPYC)."]}}